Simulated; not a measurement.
{"formula": "V2Rh9Zn", "space_group": "P4/mmm", "property": "magnetic ground state among collinear orders", "method": {"name": "r²SCAN", "program": "dft", "known_error": "On metals of V to Ni other than oxides and halides in our tests, it told rightly whether a magnet has a net moment or is an antiferromagnet in 82 of 96, made strong magnets' net moments 14% too large on average, and gave moments to 13 of 22 that have no magnetic order. Its competing phases and elements may have used any of our builds. Put on one zero, their energies agreed within 0.13 meV per atom in nine of ten, but about one magnetic run in fifty ended in another state."}, "values": {"magnetic_order": "none", "kind_of_order_is_decided_in_this_method": true, "net_moment_μB_per_formula_unit": 0.0}, "structure": {"cell": {"a": 3.78, "c": 11.358}, "sites": [["V", "2g", 0, 0, 0.328], ["Rh", "1c", 0.5, 0.5, 0], ["Rh", "2e", 0, 0.5, 0.5], ["Rh", "2h", 0.5, 0.5, 0.3364], ["Rh", "4i", 0, 0.5, 0.173], ["Zn", "1a", 0, 0, 0]], "relaxed_in": "r²SCAN", "starting_structure": "a calculated one from the Alexandria database"}, "ground_state": {"method": "r²SCAN", "program": "dft", "energy_above_hull_meV_per_atom": 15}, "notes_on_the_results": {"notes": ["No lower state came from starting with parallel or opposed spins."]}}